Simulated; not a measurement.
{"formula": "FeCr2V3(PO4)6", "space_group": "P1", "property": "Bader charges", "method": {"name": "r²SCAN+U (U = 2.5 eV on Fe, 1 eV on Cr and 1 eV on V), with Bader's analysis of the density", "program": "our DFT code", "known_error": "In our tests on over 100 crystals, our DFT code's and VASP's mean charges of an element differed by 0.01 e in the median, and by about 0.3 e at most, in perchlorates, where our DFT code's match a calculation with all the electrons."}, "notes": ["Sites are numbered by element in the order of the structure's list, and are given only where an element's atoms differ by 0.05 e or more.", "A Bader charge is not an oxidation state: in a salt it's usually smaller, and in an alloy it also counts how the atoms share the space.", "Our own script averages the atoms' charges, and gives any maximum of the density on a bond between two like atoms of a non-metal or metalloid to those atoms.", "The remaining notes are on the crystal's structure and ground state.", "In our tests on oxides, the gap in r²SCAN with a U missed measured ones by 0.5 eV on average, and was about as often too wide as too narrow.", "r²SCAN+U can choose the wrong magnetic order, or give one to a crystal that really has none.", "With a U, an order of the d orbitals can distort a crystal far more than it really does."], "caution": "The crystal's structure or ground state is in some doubt; see the notes after the results.", "values": {"mean_charges_e": {"Fe": 2.04, "Cr": 1.99, "V": 2.07, "P": 3.9, "O": -1.48}, "charges_of_unlike_sites_e": {"O1": -1.49, "O2": -1.47, "O3": -1.47, "O4": -1.49, "O5": -1.5, "O6": -1.47, "O7": -1.47, "O8": -1.49, "O9": -1.52, "O10": -1.47, "O11": -1.47, "O12": -1.49, "O13": -1.49, "O14": -1.46, "O15": -1.46, "O16": -1.52, "O17": -1.52, "O18": -1.46, "O19": -1.47, "O20": -1.49, "O21": -1.5, "O22": -1.47, "O23": -1.47, "O24": -1.5}, "mean_basin_volumes_Å3": {"Fe": 7.5, "Cr": 8.8, "V": 7.8, "P": 2.8, "O": 14.7}}, "structure": {"cell": {"a": 8.28, "b": 8.291, "c": 8.34, "alpha": 61.88, "beta": 62, "gamma": 62.04}, "sites": [["Fe", "1a", 0, 0, 0], ["Cr", "1a", 0.1467, 0.1449, 0.1445], ["Cr", "1a", 0.6467, 0.6458, 0.6468], ["V", "1a", 0.2877, 0.2892, 0.2865], ["V", "1a", 0.5024, 0.5043, 0.5065], ["V", "1a", 0.7906, 0.7849, 0.7871], ["P", "1a", 0.1006, 0.6925, 0.3943], ["P", "1a", 0.1935, 0.5987, 0.8963], ["P", "1a", 0.3961, 0.0999, 0.6944], ["P", "1a", 0.5996, 0.8952, 0.1936], ["P", "1a", 0.6939, 0.3939, 0.101], ["P", "1a", 0.8965, 0.1919, 0.5988], ["O", "1a", 0.0403, 0.6438, 0.8183], ["O", "1a", 0.0504, 0.2084, 0.3941], ["O", "1a", 0.0869, 0.8972, 0.2414], ["O", "1a", 0.1432, 0.5385, 0.3189], ["O", "1a", 0.1509, 0.7516, 0.9726], ["O", "1a", 0.2064, 0.3933, 0.048], ["O", "1a", 0.2427, 0.0834, 0.8994], ["O", "1a", 0.2537, 0.6484, 0.472], ["O", "1a", 0.3235, 0.1426, 0.54], ["O", "1a", 0.3936, 0.0488, 0.2099], ["O", "1a", 0.3989, 0.5848, 0.7443], ["O", "1a", 0.4712, 0.2537, 0.6554], ["O", "1a", 0.5383, 0.3224, 0.1375], ["O", "1a", 0.551, 0.8934, 0.7101], ["O", "1a", 0.5833, 0.7407, 0.3993], ["O", "1a", 0.6447, 0.822, 0.0392], ["O", "1a", 0.6507, 0.4679, 0.2542], ["O", "1a", 0.7104, 0.5488, 0.8946], ["O", "1a", 0.7427, 0.3972, 0.5845], ["O", "1a", 0.7524, 0.9705, 0.1565], ["O", "1a", 0.8236, 0.0365, 0.6393], ["O", "1a", 0.8953, 0.7057, 0.5476], ["O", "1a", 0.8998, 0.2405, 0.0835], ["O", "1a", 0.9717, 0.1492, 0.7525]], "relaxed_in": "r²SCAN+U (U = 2.5 eV on Fe, 1 eV on Cr and 1 eV on V)", "starting_structure": "a calculated one from the Materials Project"}, "ground_state": {"method": "r²SCAN+U", "program": "our DFT code", "energy_above_hull_meV_per_atom": 56, "magnetic_order": "ferrimagnetic", "kind_of_order_is_decided_in_this_method": false}, "notes_on_the_results": {"notes": ["The remaining notes are on the crystal's structure and ground state.", "The crystal's structure is within 0.1 Å of space group R3.", "The crystal's relaxation began in space group R3 with 36 atoms in the primitive cell, and didn't keep that symmetry.", "The magnetic order is undecided, since the lowest states are too close to rank with confidence."]}, "run_times": {"this_property": ["Our DFT code, r²SCAN+U single point with Bader charges (36 atoms, 144 k-points, spin-polarised): 9.8 min on 16 vCPUs (Intel Xeon)."]}}